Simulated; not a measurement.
{"material": "amorphous Si₈₇Zr₁₃ oxide", "nominal_atomic_percent": {"O": 66.67, "Si": 29.0, "Zr": 4.33}, "how_its_cells_were_made": "The learned potential PET-MAD-S 1.6 cooled 6 melts of about 100 atoms (starting temperature 4300 to 4500 K) at 94 to 99 K/ps, with its pressure corrected to DFT's, to 45% of their starting temperature, and then to 300 K in a few ps. VASP, in r²SCAN+rVV10 without spin, then relaxed each glass's atoms and volume at 0 K. Springs kept the hot anions from pairing. So fast a quench leaves more disorder than a real glass has, and the composition may really crystallise or unmix.", "cell": "Number 4 of 6. One cell's values scatter about the glass's.", "atoms_in_the_cell": {"O": 66, "Si": 29, "Zr": 4}, "structure": {"method": "A learned potential's quench, last relaxed in r²SCAN+rVV10 by our DFT code.", "cubic_cell_side_angstrom": 11.59, "positions_angstrom": {"O": [[5.52, 7.29, 10.92], [2.99, 7.55, 10.42], [7.12, 5.96, 8.68], [4.16, 10.87, 9.98], [4.36, 1.0, 0.39], [5.82, 3.82, 4.37], [10.32, 6.04, 6.23], [9.72, 6.26, 8.86], [1.14, 6.88, 5.51], [3.93, 10.77, 7.2], [6.28, 6.48, 4.55], [6.37, 8.41, 2.55], [8.27, 6.89, 2.79], [0.54, 7.65, 11.13], [0.17, 10.8, 3.46], [1.94, 3.25, 9.03], [10.49, 9.76, 8.24], [4.62, 9.87, 4.67], [6.1, 2.81, 11.21], [0.87, 2.5, 6.66], [7.22, 11.08, 4.19], [8.7, 10.83, 9.72], [2.28, 3.55, 4.7], [10.71, 7.12, 3.83], [11.26, 3.21, 4.41], [6.29, 10.77, 8.49], [7.41, 1.41, 9.4], [8.59, 2.93, 4.34], [11.17, 9.33, 1.46], [11.31, 4.41, 8.06], [3.93, 5.29, 9.59], [5.14, 0.93, 3.41], [7.72, 8.55, 4.89], [9.97, 8.87, 10.79], [8.19, 6.83, 11.01], [9.02, 10.47, 6.07], [6.37, 1.59, 6.14], [10.07, 2.38, 2.23], [9.4, 9.81, 3.45], [3.39, 3.18, 11.04], [10.28, 6.93, 1.21], [1.33, 7.05, 8.52], [6.25, 5.51, 1.42], [8.27, 8.39, 8.89], [11.51, 11.13, 6.14], [4.07, 2.84, 6.55], [9.81, 11.55, 1.56], [4.83, 1.32, 8.39], [6.49, 11.2, 11.08], [6.16, 3.6, 7.9], [8.71, 4.33, 7.38], [9.88, 4.84, 2.89], [2.16, 10.25, 5.23], [4.27, 5.57, 3.12], [4.09, 5.4, 5.66], [10.86, 8.61, 5.95], [8.67, 1.93, 0.05], [1.56, 5.3, 10.53], [3.82, 5.73, 0.56], [1.39, 1.11, 4.56], [2.19, 4.67, 7.01], [8.02, 3.84, 9.85], [4.79, 10.22, 1.16], [4.62, 3.4, 1.66], [3.51, 8.36, 6.52], [7.59, 1.36, 2.34]], "Si": [[11.13, 7.15, 5.38], [9.84, 6.41, 2.68], [10.87, 8.19, 0.36], [8.29, 6.85, 9.4], [5.22, 5.28, 4.41], [10.53, 10.42, 2.47], [8.98, 1.39, 1.56], [1.08, 3.65, 7.75], [8.34, 10.04, 4.66], [1.52, 6.9, 10.14], [4.15, 6.49, 10.74], [7.12, 7.6, 3.75], [2.72, 4.23, 10.07], [4.73, 11.29, 8.5], [4.89, 11.15, 11.45], [7.57, 2.49, 10.61], [4.64, 2.56, 0.27], [0.99, 2.58, 5.02], [5.45, 2.29, 7.24], [3.24, 4.01, 5.89], [7.23, 11.42, 9.64], [7.46, 4.38, 8.42], [10.47, 10.01, 6.64], [0.91, 11.19, 4.84], [9.89, 3.34, 3.52], [10.01, 5.27, 7.61], [4.72, 5.01, 1.69], [3.59, 9.86, 5.89], [9.4, 9.44, 9.4]], "Zr": [[6.85, 7.23, 0.79], [5.47, 10.69, 3.09], [2.44, 6.82, 6.9], [6.76, 1.97, 4.17]]}}, "density": {"method": "The volume that VASP's r²SCAN+rVV10 gave after the learned potential's quench.", "known_error": "It was 4% from the measured density (root mean square) in 45 oxide glasses and dense films.", "caution": "Some of these results are doubtful; see the notes after them.", "g_per_cm3": 2.38, "notes_on_the_results": {"caution": ["In this cell, 8.8% of the volume lies over 2.2 Å from any atom, where another cell of this glass has 3%. Such holes can put the density, the conductivity and the dielectric constants far under a dense film's."]}}, "thermal_conductivity": {"method": "Calculated by the harmonic theory of Allen and Feldman, in r²SCAN+rVV10 without spin, by our plane-wave PAW DFT code. That relaxed the cell's atoms again at its volume, to 0.003 eV/Å, and found its force constants by perturbation theory, at 500 eV and Γ. They were interpolated to 4×4×4 wavevectors, with the long-ranged forces of the Born charges. A mode's diffusivity sums its couplings to the others by the heat flux, and we gave that sum's delta function a Gaussian's standard deviation of 1.5 meV, which is four spacings of the lower half of the modes. The modes have Bose–Einstein statistics, and the structure is frozen at every temperature. Anharmonicity, the long free paths of sound waves, any electrons' heat and a film's interfaces are left out.", "known_error": "It usually reads low, and it failed its check on films. For about 55 bulk oxide glasses at room temperature, it gave a median 0.8 of the measured value, and 0.65 to 1.1 for eight in ten. About a quarter of those were measured as diffusivities, which we multiplied by our own heat capacities. For 19 oxide and nitride films the median was 0.8 too, but that range was 0.5 to 1.6, and it predicted the changes between one laboratory's films no better than assuming none. In–Zn and In–Ga–Zn oxides read 0.45 to 0.75, and no oxide of Hf or Zr could be checked. Other temperatures are nearly unchecked, and the cold values can be much lower still, as Si₃N₄'s was at 100 K.", "at_300_k_w_per_m_k": 0.771, "along_x_y_and_z_at_300_k_w_per_m_k": [0.752, 0.748, 0.811], "by_temperature_w_per_m_k": {"100 K": 0.402, "150 K": 0.545, "200 K": 0.644, "250 K": 0.716, "300 K": 0.771, "400 K": 0.847, "500 K": 0.897, "600 K": 0.929}}, "dielectric_response": {"method": "Perturbation theory in r²SCAN+rVV10 by our DFT code, on a shifted 2×2×2 mesh, with the ions' part from the harmonic modes at Γ. One soft mode can dominate that part in a cell.", "known_error": "These weren't themselves checked against measurements. In 356 oxide cells both constants were a median 2% above those of a method in VASP, whose static constant erred by about 25% against measured oxides. That one was 1.6 to 1.8 times too high for five of nine films with much La or Zr, and only 0.4 to 0.6 of the four highest measured constants, those of Nb₂O₅, SrTa₂O₆, LaLuO₃ and a bismuth borate.", "electronic_dielectric_constant": 2.26, "static_dielectric_constant": 4.57, "mean_born_charges_e": {"O": -1.68, "Si": 3.24, "Zr": 4.21}}, "run_times": ["r²SCAN+rVV10 relaxation, perturbation theory with a field and Allen–Feldman sums in our DFT code (99 atoms): 503 s on 16 vCPUs (AMD EPYC)."]}